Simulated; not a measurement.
{"material": "amorphous Si₃₄Se₆₆", "family": "infrared chalcogenide glasses", "design": {"base": "Se", "second": "Si", "second_percent": 34, "third": null, "third_percent": 0, "fourth": null, "fourth_percent": 0}, "nominal_atomic_percent": {"Se": 66.0, "Si": 34.0}, "method": "One cell of this glass, which learned potentials quenched from the melt and DFT then relaxed. One cell's values scatter about the glass's. The melts were cooled under a load, which was chosen to bring six trial glasses near their measured densities. So fast a quench leaves more disorder than a real glass has, and the composition may really crystallise or unmix. VASP then calculated the cells in r²SCAN+rVV10 at one k-point, without spin. A cell counts as relaxed if no force is over 0.15 eV/Å. A learned potential proposes how the ions follow a strain or a field, and directions in which it slides are pinned. That can leave one cell's modulus a fifth too high. The moduli are Voigt's averages, an upper bound. Neighbours are counted within 0.4 Å of the sum of their covalent radii but not across four-membered rings, and their means are over the atoms. The mean bond length averages each kind of bond's median. The formation energy is from the elements' crystals and molecules, whose runs had their own cutoff and k-meshes, with no correction. The electrons' responses are plain r²SCAN's. The spectrum is of independent electrons on a finer mesh, with the empty bands raised by HSE06's shift. Tauc's line is fitted where α is 100,000 to 400,000 per cm. The index is at 1550 nm, from that spectrum alone. The index leaves out the defects' absorption, below the Tauc gap or under 0.25 eV in r²SCAN. A nearly gapless cell's index can be a fifth from the others'.", "check_against_measurements": {"summary": "Against measurements on chalcogenide films and glasses, this method's mean error, and its root-mean-square error in a change, were: density 3% low and 4% (32 cases, and 1 with no value); Young's modulus 14% low and 20% (32 cases); index 7% high and 11% (18 cases); dielectric constant κ 4% high and 24% (8 cases, and 2 with no value); Tauc gap 22% low and 29% (27 cases). Over amorphous materials of all sorts, they were 1% high and 2% for 50 bond lengths, and 1% high and 13% for 53 coordination numbers. Between like materials the Tauc gap did no better than predicting no change. There were too few cases to judge dielectric constant κ. No formation energy or thermal conductivity was compared.", "properties": {"density": {"bar": "met", "least_change_taken_as_resolved": "10%"}, "Young's modulus": {"bar": "missed, with an error in a change of 20%, against a bar of 13% and 44% for predicting no change", "least_change_taken_as_resolved": "22%"}, "refractive index": {"bar": "missed, with an error in a change of 11%, against a bar of 3.5% and 22% for predicting no change", "least_change_taken_as_resolved": "13%"}, "mean bond length": {"bar": "missed, with an error in a change of 2.7% among films, against a bar of 2% and 22% for predicting no change", "least_change_taken_as_resolved": "4%"}, "mean coordination number": {"bar": "missed, with an error in a change of 13% (15% among films), against a bar of 10% and 69% for predicting no change", "least_change_taken_as_resolved": "17%"}}, "failed": {"Tauc gap, between like materials": "an error in a change of 29%, against a bar of 9% and 24% for predicting no change"}}, "atoms_in_the_cell": {"Se": 66, "Si": 34}, "density_g_per_cm3": 3.264, "youngs_modulus_gpa": 12.917, "mean_coordination": 2.68, "mean_bond_length_angstrom": 2.292, "formation_energy_ev_per_atom": -0.403, "bulk_modulus_gpa": 9.729, "shear_modulus_gpa": 5.051, "failures": [], "structure_from_the_learned_potential": {"cubic_cell_side_angstrom": 14.452, "positions_angstrom": {"Se": [[1.089, 6.839, 13.209], [13.742, 10.899, 7.363], [11.356, 3.364, 0.195], [5.445, 10.246, 11.154], [7.432, 7.836, 13.221], [10.007, 0.703, 1.961], [11.824, 10.336, 4.501], [9.677, 9.633, 1.022], [8.054, 5.751, 4.983], [0.421, 4.454, 1.055], [4.304, 8.005, 14.158], [9.291, 12.729, 13.798], [6.505, 8.313, 2.574], [6.025, 11.132, 0.287], [2.447, 6.975, 2.218], [2.246, 1.34, 1.489], [13.536, 13.503, 1.185], [2.993, 12.159, 7.112], [11.94, 5.407, 3.442], [5.684, 3.433, 9.86], [7.166, 1.227, 4.349], [4.267, 6.58, 11.146], [11.547, 7.791, 7.259], [13.808, 1.983, 3.718], [0.562, 12.363, 4.077], [6.359, 0.268, 0.892], [8.524, 1.836, 13.087], [13.162, 4.741, 11.6], [4.418, 6.888, 5.238], [11.243, 2.677, 5.874], [2.823, 4.888, 8.044], [9.703, 10.965, 7.368], [5.447, 4.637, 2.388], [9.795, 13.708, 5.394], [5.629, 3.365, 6.146], [6.444, 6.479, 8.182], [11.809, 14.109, 7.878], [5.012, 3.266, 13.395], [12.184, 6.729, 0.277], [2.352, 3.867, 4.311], [1.981, 9.874, 11.794], [2.273, 2.555, 10.937], [8.833, 5.927, 1.479], [1.234, 10.072, 1.039], [10.597, 4.526, 8.653], [11.178, 1.281, 10.872], [3.854, 14.047, 4.298], [13.84, 5.05, 6.359], [14.029, 1.668, 13.145], [9.826, 5.752, 11.939], [5.371, 0.206, 11.658], [0.598, 8.596, 4.639], [8.631, 13.163, 10.034], [12.118, 11.644, 10.194], [9.355, 9.626, 10.944], [3.288, 1.123, 7.889], [0.242, 13.93, 10.142], [14.011, 2.615, 8.673], [12.867, 9.205, 12.722], [8.569, 1.707, 7.989], [2.166, 13.711, 13.216], [3.832, 10.385, 3.78], [7.73, 12.141, 2.975], [6.406, 13.211, 7.096], [3.385, 8.61, 8.433], [0.079, 7.707, 9.52]], "Si": [[3.819, 8.739, 10.65], [8.087, 8.005, 0.961], [11.495, 5.706, 10.367], [5.845, 9.436, 13.267], [2.72, 12.133, 4.831], [12.397, 3.721, 7.518], [14.027, 10.587, 5.109], [2.102, 9.103, 3.009], [0.209, 8.263, 11.694], [10.016, 0.32, 9.141], [3.693, 5.559, 3.539], [12.856, 3.783, 4.728], [2.19, 8.719, 13.92], [11.594, 5.129, 13.228], [4.363, 3.154, 8.013], [0.589, 0.233, 0.214], [1.095, 2.927, 2.601], [7.095, 6.14, 2.944], [8.673, 14.17, 3.494], [6.099, 5.599, 6.122], [7.948, 0.278, 6.276], [4.24, 6.49, 8.856], [12.944, 0.795, 9.498], [8.565, 0.245, 0.253], [1.151, 0.733, 11.844], [11.631, 9.538, 10.836], [6.292, 1.405, 13.38], [8.245, 11.419, 0.862], [4.313, 13.96, 6.537], [4.46, 2.278, 11.407], [9.949, 11.386, 9.587], [12.214, 7.766, 9.435], [11.704, 10.039, 6.764], [12.656, 4.819, 1.407]]}}, "structure_relaxed_by_dft": {"cubic_cell_side_angstrom": 14.639, "positions_angstrom": {"Se": [[1.113, 6.86, 13.445], [14.07, 10.963, 7.437], [11.428, 3.415, 0.127], [5.467, 10.317, 11.342], [7.599, 8.047, 13.428], [10.014, 0.722, 2.017], [12.102, 10.392, 4.609], [9.674, 9.835, 1.191], [8.068, 5.855, 5.027], [0.243, 4.674, 1.248], [4.399, 8.017, 14.243], [9.295, 12.898, 14.054], [6.48, 8.402, 2.601], [6.029, 11.225, 0.319], [2.573, 7.09, 2.222], [2.297, 1.653, 1.429], [13.876, 13.916, 1.348], [3.025, 12.379, 7.148], [11.789, 5.196, 3.521], [5.718, 3.444, 9.881], [7.248, 1.261, 4.478], [4.363, 6.592, 11.255], [11.799, 7.878, 7.396], [14.055, 2.021, 3.795], [0.623, 12.432, 4.082], [6.348, 0.333, 0.836], [8.626, 1.795, 13.255], [13.316, 4.872, 11.78], [4.445, 6.968, 5.302], [11.456, 2.608, 6.024], [2.843, 4.945, 8.107], [10.056, 11.132, 7.466], [5.487, 4.703, 2.463], [9.834, 13.827, 5.455], [5.689, 3.432, 6.212], [6.467, 6.556, 8.243], [12.058, 14.253, 8.007], [5.154, 3.357, 13.441], [12.23, 6.78, 0.337], [2.35, 3.994, 4.359], [2.006, 9.86, 11.971], [2.334, 2.605, 11.026], [8.877, 6.074, 1.531], [1.382, 10.159, 1.015], [10.8, 4.584, 8.771], [11.316, 1.295, 10.958], [3.929, 14.173, 4.3], [13.985, 5.077, 6.393], [14.248, 1.843, 13.308], [9.971, 5.853, 12.06], [5.441, 0.267, 11.762], [0.666, 8.666, 4.616], [8.865, 13.253, 10.056], [12.425, 11.724, 10.333], [9.618, 9.75, 11.056], [3.259, 1.189, 7.838], [0.224, 14.186, 10.368], [14.194, 2.667, 8.814], [13.06, 9.155, 12.855], [8.762, 1.679, 8.095], [2.202, 14.075, 13.421], [3.896, 10.502, 3.847], [7.58, 12.458, 2.959], [6.414, 13.5, 7.255], [3.43, 8.665, 8.603], [0.11, 7.656, 9.69]], "Si": [[3.877, 8.76, 10.824], [8.12, 8.17, 1.03], [11.657, 5.787, 10.499], [5.906, 9.534, 13.459], [2.78, 12.266, 4.859], [12.588, 3.753, 7.624], [14.317, 10.66, 5.17], [2.188, 9.209, 3.018], [0.238, 8.224, 11.865], [10.224, 0.278, 9.214], [3.727, 5.645, 3.592], [12.99, 3.752, 4.806], [2.269, 8.743, 14.091], [11.711, 5.214, 13.393], [4.373, 3.2, 8.048], [0.632, 0.443, 0.245], [1.067, 3.082, 2.646], [7.116, 6.242, 2.98], [8.704, 14.37, 3.571], [6.12, 5.671, 6.186], [8.033, 0.278, 6.397], [4.274, 6.525, 8.957], [13.13, 0.83, 9.626], [8.578, 0.254, 0.289], [1.158, 0.86, 12.025], [11.892, 9.618, 10.953], [6.368, 1.451, 13.492], [8.231, 11.602, 0.928], [4.332, 14.185, 6.563], [4.52, 2.333, 11.49], [10.251, 11.5, 9.697], [12.432, 7.825, 9.579], [12.015, 10.118, 6.883], [12.631, 4.849, 1.47]]}}, "run_times": ["melt and quench on a learned NEP in LAMMPS, and an anneal on PET-MAD-S 1.6, 6 runs (100 atoms): 1,367 to 1,681 s each on 4 vCPUs (AMD EPYC).", "r²SCAN+rVV10 relaxation in VASP, 6 runs (100 atoms): 370 to 2,430 s each on 16 vCPUs (AMD EPYC).", "r²SCAN response to a field in VASP, 4 runs (100 atoms): 1,634 to 2,704 s each on 16 vCPUs (AMD EPYC).", "r²SCAN+rVV10 force constants in VASP, 4 runs (100 atoms): 497 to 1,230 s each on 16 vCPUs (AMD EPYC, Intel Xeon).", "r²SCAN+rVV10 elastic constants in VASP, with no result: 2,352 s on 16 vCPUs (Intel Xeon).", "HSE06 levels in VASP, 4 runs (100 atoms): 135 to 202 s each on 16 vCPUs (AMD EPYC, Intel Xeon).", "r²SCAN optical spectrum in VASP, 4 runs (100 atoms): 536 to 813 s each on 16 vCPUs (AMD EPYC).", "r²SCAN+rVV10 elastic constants in VASP, 5 runs (100 atoms): 710 to 1,580 s each on 16 vCPUs (AMD EPYC, Intel Xeon)."]}